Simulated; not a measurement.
{"formula": "BaTaS3", "space_group": "P6_3/mmc", "property": "Seebeck coefficient against doping and temperature", "of": {"carriers": "electrons"}, "method": {"name": "Boltzmann equation at a constant relaxation time, on r²SCAN's bands with spin–orbit coupling", "program": "The DFT code and BoltzTraP2 26.3.1", "known_error": "In our tests on six undoped semimetals at 300 K, it had the wrong sign in four, and missed the measured coefficients by 9 to 177 μV/K. In later tests with the DFT code on ScAs and WSi₂, whose bands overlap by over 1 eV, it had the right signs, and missed their small coefficients by up to 7 μV/K. Our only test on a doped crystal whose bands overlap by over 0.1 eV in r²SCAN was Cu₃SbSe₄, which is really a semiconductor, and there it missed measured coefficients by up to 340 μV/K."}, "notes": ["BoltzTraP2 interpolated the bands from 630 k-points that symmetry leaves distinct, and misses further points near the edges by about 3 meV.", "Each mass is that of one parabolic band with as many electrons and the same conductivity or Seebeck coefficient. Those are of the electrons alone, and count the undoped crystal's own among them.", "The values without an axis are for grains of all orientations side by side.", "While one sign of carrier conducts, the coefficient depends on how the relaxation time changes with energy, and not on its length. The second set of values has scattering in proportion to the density of states, which in doped crystals missed measurements by more, nearly always falling short, and sometimes had the wrong sign. Among undoped semimetals it had the measured sign in CoSi, NbP, NbAs, TaAs and ScAs, but on r²SCAN's bands not in Fe₂VAl.", "Doping only moves the Fermi level in the static crystal's bands, which is crude at 10²¹ per cm³. Phonon drag and polarons are left out, and whether the crystal can be so doped or so heated isn't calculated."], "caution": "Some of these results are doubtful; see the notes after them.", "structure": {"cell": {"a": 6.924, "c": 5.701}, "sites": [["Ba", "2c", "1/3", "2/3", 0.25], ["Ta", "2a", 0, 0, 0], ["S", "6h", 0.8305, 0.661, 0.25]], "relaxed_in": "r²SCAN", "starting_structure": "a measured one from the Crystallography Open Database"}, "values": {"net_doping_per_cm3": [1e+18, 1e+19, 1e+20, 1e+21], "seebeck_coefficient_microvolt_per_K": {"300 K": [0, 0, 1, 12], "600 K": [3, 3, 4, 14], "900 K": [4, 4, 5, 11]}, "seebeck_coefficient_with_scattering_by_density_of_states_microvolt_per_K": {"300 K": [27, 27, 28, 41], "600 K": [57, 58, 58, 69], "900 K": [75, 75, 76, 87]}, "seebeck_coefficient_by_axis_microvolt_per_K": {"a": {"300 K": [-36, -36, -36, -29], "600 K": [-65, -65, -64, -56], "900 K": [-85, -85, -84, -75]}, "c": {"300 K": [8, 9, 10, 31], "600 K": [20, 20, 22, 44], "900 K": [26, 26, 28, 47]}}, "conductivity_over_relaxation_time_1e18_per_ohm_m_s": {"300 K": [110, 110, 110, 110], "600 K": [110, 110, 110, 100], "900 K": [110, 110, 110, 100]}, "conductivity_over_relaxation_time_by_axis_1e18_per_ohm_m_s": {"a": {"300 K": [33, 34, 35, 49], "600 K": [33, 33, 34, 48], "900 K": [32, 33, 34, 46]}, "c": {"300 K": [270, 270, 270, 220], "600 K": [270, 260, 260, 220], "900 K": [260, 260, 250, 220]}}, "undoped_seebeck_coefficient_microvolt_per_K": {"300 K": 0, "600 K": 3, "900 K": 4}, "undoped_seebeck_coefficient_with_scattering_by_density_of_states_microvolt_per_K": {"300 K": 27, "600 K": 57, "900 K": 75}, "undoped_seebeck_coefficient_by_axis_microvolt_per_K": {"a": {"300 K": -36, "600 K": -65, "900 K": -85}, "c": {"300 K": 8, "600 K": 20, "900 K": 26}}, "undoped_conductivity_over_relaxation_time_1e18_per_ohm_m_s": {"300 K": 110, "600 K": 110, "900 K": 110}, "undoped_conductivity_over_relaxation_time_by_axis_1e18_per_ohm_m_s": {"a": {"300 K": 33, "600 K": 33, "900 K": 32}, "c": {"300 K": 270, "600 K": 270, "900 K": 260}}, "undoped_carriers_of_each_sign_per_cm3": {"300 K": 7.5e+20, "600 K": 7.9e+20, "900 K": 8.6e+20}, "fermi_level_above_the_conduction_band_bottom_eV": {"300 K": [0.25, 0.25, 0.26, 0.34], "600 K": [0.24, 0.24, 0.25, 0.32], "900 K": [0.22, 0.22, 0.23, 0.3]}, "conductivity_mass_in_electron_masses": {"300 K": [0.75, 0.75, 0.74, 0.76], "600 K": [0.81, 0.81, 0.81, 0.88], "900 K": [0.93, 0.93, 0.94, 1.0]}, "seebeck_mass_in_electron_masses": {"300 K": [2.1, 2.1, 2.0, 1.6], "600 K": [1.8, 1.8, 1.7, 1.5], "900 K": [1.6, 1.6, 1.6, 1.5]}, "highest_power_factor_over_relaxation_time_1e10_W_per_m_K2_s": {"300 K": 0.0017}, "doping_at_that_power_factor_per_cm3": {"300 K": 1e+17}, "seebeck_coefficient_at_that_power_factor_microvolt_per_K": {"300 K": 0}, "overlap_of_these_bands_eV": 0.5}, "ground_state": {"method": "r²SCAN", "program": "dft", "energy_above_hull_meV_per_atom": 14, "magnetic_order": "none"}, "notes_on_the_results": {"notes": ["The undoped crystal's own electrons and holes change the coefficient by 10 μV/K or more up to 10²¹ per cm³ at 300 K, up to 10²¹ at 600 K and up to 10²¹ at 900 K, and the second set's often at heavier doping and lower temperature too. Those values, of which some even have their sign reversed, hang on the overlap, and on giving electrons and holes the same relaxation time. r²SCAN can close a real gap.", "The bands have an overlap of 0.50 eV, against an overlap of 0.59 eV without spin–orbit coupling. A narrow gap or an overlap can change much with the method, and these results with it.", "Within 0.3 eV of their bottom, the conduction bands have minima at Γ (one valley), at Γ (one valley, 0.14 eV higher) and at A (one valley, 0.17 eV higher). Valleys with a barrier of under 15 meV between them count as one.", "If the real crystal has a gap, even HSE06 may leave it too narrow or closed, since the structure was relaxed without one, which can move the bonds that set it.", "The undoped values hang on the overlap, and the coefficient above all on the assumption that electrons and holes have the same relaxation time.", "The highest power factor is sought among the dopings of 10¹⁷ to 10²¹ per cm³ that give the coefficient the carriers' own sign, and leave the Fermi level within 0.5 eV of the overlap. At 300 K it is still rising at one of those limits. At 600 and 900 K there is no such doping. At 300 K its coefficient is under 100 μV/K in size, so the carriers' own conduction of heat would leave a poor thermoelectric."]}, "run_times": {"this_property": ["r²SCAN+SOC single point with band energies, 4 runs (10 atoms, 288 k-points): from 17 s (bands at 28 k-points) to 38 s (bands at 156 k-points) on 16 vCPUs (AMD EPYC), summing to 2.1 min.", "BoltzTraP2, band interpolation and Boltzmann transport (10 atoms, 6 bands, 630 irreducible k-points): 17 s on 4 vCPUs (Intel Xeon).", "BoltzTraP2, band interpolation and search for valleys (10 atoms, 6 bands, 630 irreducible k-points): 15 s on 4 vCPUs (Intel Xeon).", "Together these used 35 vCPU-minutes."]}}